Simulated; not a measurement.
{"formula": "VMn3Ir12", "space_group": "P4/mmm", "property": "magnetic ground state among collinear orders", "method": {"name": "r²SCAN", "program": "dft", "known_error": "On metals of V to Ni other than oxides and halides in our tests, it told rightly whether a magnet has a net moment or is an antiferromagnet in 82 of 96, made strong magnets' net moments 14% too large on average, and gave moments to 13 of 22 that have no magnetic order. Its competing phases and elements may have used any of our builds. Put on one zero, their energies agreed within 0.13 meV per atom in nine of ten, but about one magnetic run in fifty ended in another state."}, "notes": ["The moments are spins alone, and a site's is that within a sphere whose radius is about 0.4 of its atom's shortest bond.", "A label such as Mn1 counts that element's sites, in the structure's order.", "The values with spin–orbit coupling rest on a further run, with no atom moved and the spins started along c. All the others leave it out.", "The polarisation is averaged over about 0.1 eV.", "Moments that are too large can reverse the polarisation's sign, as they do in iron.", "In our tests r²SCAN made most magnetic metals' net moments too large, a few by over half. A weak moment can be several times too large, and even a large one may not be real."], "caution": "Some of these results are doubtful; see the notes after them.", "structure": {"cell": {"a": 3.813, "c": 15.312}, "sites": [["V", "1a", 0, 0, 0], ["Mn", "1b", 0, 0, 0.5], ["Mn", "2g", 0, 0, 0.25], ["Ir", "1c", 0.5, 0.5, 0], ["Ir", "1d", 0.5, 0.5, 0.5], ["Ir", "2h", 0.5, 0.5, 0.2492], ["Ir", "4i", 0, 0.5, 0.1221], ["Ir", "4i", 0, 0.5, 0.3748]], "relaxed_in": "r²SCAN", "starting_structure": "a calculated one from the Alexandria database"}, "values": {"magnetic_order": "ferrimagnetic", "kind_of_order_is_decided_in_this_method": false, "net_moment_μB_per_formula_unit": 2.89, "magnetisation_T": 0.15, "site_moments_μB": {"V": 0.18, "Mn1": -3.41, "Mn2": 3.48, "Ir1": -0.11, "Ir3": -0.08, "Ir4": -0.09, "Ir5": -0.03}, "spin_polarisation_at_fermi_level_percent": 17, "with_spin_orbit": {"sizes_of_spin_moments_μB": {"V": 0.18, "Mn": 3.45}, "net_spin_moment_μB_per_formula_unit": 2.83}, "without_it_on_the_same_k_points": {"sizes_of_spin_moments_μB": {"V": 0.16, "Mn": 3.46}, "net_spin_moment_μB_per_formula_unit": 2.72}, "list_of_orders": [{"order": "the ground state's order (spins opposed in all of the Mn1–Mn2 pairs at 3.79 Å, none of the Mn1–Mn1 pairs at 3.82 Å and none of the Mn2–Mn2 pairs at 7.68 Å)", "energy_meV_per_magnetic_atom": -5.3}, {"order": "parallel spins", "energy_meV_per_magnetic_atom": 0}, {"order": "spins opposed in all of the Mn1–Mn2 pairs at 3.79 Å, none of the Mn1–Mn1 pairs at 3.82 Å and all of the Mn2–Mn2 pairs at 7.68 Å", "energy_meV_per_magnetic_atom": 0.7}]}, "ground_state": {"method": "r²SCAN", "program": "dft", "energy_above_hull_meV_per_atom": 17}, "notes_on_the_results": {"notes": ["By their coarse meshes of k-points, the list's energies can be several meV off.", "The magnetic order is undecided, since the lowest states are too close to rank with confidence. One of them has opposed spins and no net moment, and the values are for another. Spins are opposed in all of the Mn1–Mn2 pairs at 3.83 Å and in none of the Mn1–Mn1 pairs at 5.39 Å.", "This is the lowest state found from 15 collinear starts. The list's distances and energies, per Mn, are from rougher runs with fewer k-points, on the structure relaxed from parallel spins. With the two compared states relaxed and with the full k-points, this state lies 12.7 meV per Mn below parallel spins. The list leaves out further states, from +5.3 up."]}}